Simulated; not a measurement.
{"formula": "C16H18O4", "space_group": "P2_1/c", "property": "effective masses", "method": {"name": "r²SCAN+rVV10 without spin–orbit coupling or phonons, as the bare bands' conductivity masses, averaged over each edge's carriers at 300 K", "program": "The DFT code and BoltzTraP2 26.3.1"}, "notes": ["A carrier's mass is the harmonic mean over directions.", "The distance to the next band is the least at one k-point, among the states within 0.1 eV of the edge.", "Values are capped at 50 mₑ. A heavier mass is only rough, and the interpolation's noise can make it far too light.", "Coordinates of k are in the reciprocal axes of the conventional cell.", "The remaining notes are on the crystal's structure and ground state.", "In a crystal of molecules, the gap in r²SCAN+rVV10 was typically 35 to 45% narrower than by G₀W₀ in our tests."], "caution": "Some of these results are doubtful; see the notes after them.", "values": {"electron_mass_mₑ": 1.9, "electron_masses_by_direction_mₑ": {"along b": 0.79, "along c": 3.2, "normal to the bc plane": "over 50"}, "electron_density_of_states_mass_mₑ": 2.6, "effective_density_of_conduction_states_at_300_K_per_cm3": 1.1e+20, "conduction_bottom_at": "zone-boundary point k = (0.5, 0, 0)", "distance_to_the_next_conduction_band_eV": 0.05, "hole_mass_mₑ": 3.3, "hole_masses_by_direction_mₑ": {"along a": 1.6, "along b": 3.8, "normal to the ab plane": "over 50"}, "hole_density_of_states_mass_mₑ": 6.0, "effective_density_of_valence_states_at_300_K_per_cm3": 3.7e+20, "valence_top_at": "Γ", "distance_to_the_next_valence_band_eV": 0.0}, "structure": {"cell": {"a": 14.924, "b": 4.929, "c": 8.976, "beta": 97.05}, "sites": [["C", "4e", 0.0289, 0.1063, 0.465], ["C", "4e", 0.1287, 0.0609, 0.5073], ["C", "4e", 0.1748, 0.6419, 0.94], ["C", "4e", 0.1763, 0.218, 0.6196], ["C", "4e", 0.2663, 0.6879, 0.983], ["C", "4e", 0.267, 0.1727, 0.6654], ["C", "4e", 0.3124, 0.5313, 0.0972], ["C", "4e", 0.4491, 0.7287, 0.5829], ["H", "4e", 0.0051, 0.2806, 0.2665], ["H", "4e", 0.0107, 0.1951, 0.0077], ["H", "4e", 0.1401, 0.7324, 0.3516], ["H", "4e", 0.1421, 0.1212, 0.1726], ["H", "4e", 0.2998, 0.6525, 0.4283], ["H", "4e", 0.3032, 0.2049, 0.2537], ["H", "4e", 0.4193, 0.5297, 0.5995], ["H", "4e", 0.4495, 0.7354, 0.9626], ["H", "4e", 0.5177, 0.733, 0.6401], ["O", "4e", 0.0029, 0.0957, 0.3073], ["O", "4e", 0.4015, 0.5627, 0.1494]], "relaxed_in": "r²SCAN+rVV10", "starting_structure": "a measured one from the Crystallography Open Database"}, "ground_state": {"method": "r²SCAN+rVV10", "program": "dft", "energy_above_hull_meV_per_atom": 195, "magnetic_order": "none"}, "notes_on_the_results": {"notes": ["The conduction band comes within 0.02 eV of its bottom at Γ too.", "Electrons, whose edge lies at the zone-boundary point k = (0.5, 0, 0): 0.79 mₑ along b, 3.19 along c and 1700 normal to the bc plane, with a harmonic mean of 1.89. Their band comes within 0.02 eV of that edge at Γ, where the gap counts as direct. Their density-of-states mass, with all bands and valleys, is 2.60 mₑ. At the edge's own wavevector, the next band lies 0.23 eV higher. Among the states within 0.1 eV of the edge, that vertical distance falls to about 0.05 eV.", "Holes, whose edge lies at Γ: 1.56 mₑ along a, 3.75 along b and 140 normal to the ab plane, with a harmonic mean of 3.28. Their density-of-states mass, with all bands and valleys, is 5.98 mₑ. At the edge's own wavevector, the next band lies 0.01 eV lower. Among the states within 0.1 eV of the edge, that vertical distance falls to zero.", "The remaining notes are on the crystal's structure and ground state.", "Its volume ends 6% smaller than in the measured structure from which it began. The calculation leaves out thermal and zero-point expansion."], "on_the_method": {"known_error": "We have no test on crystals of molecules or on bands as narrow as its holes', whose masses depend strongly on the functional, and whose real carriers often hop as small polarons."}}, "run_times": {"this_property": ["r²SCAN+rVV10 single point with band energies, 5 runs (76 atoms, 18 k-points): from 10 s (bands at 28 k-points) to 2.2 min (bands at 251 k-points) on 16 vCPUs, summing to 5.0 min.", "BoltzTraP2, band interpolation and Boltzmann transport (76 atoms, 8 bands, 380 irreducible k-points): 3 s on 4 vCPUs (AMD EPYC).", "Together these used 80 vCPU-minutes."]}}